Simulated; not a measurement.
{"formula": "La2SnTe", "space_group": "R-3m", "property": "orbital make-up of the electronic states", "method": {"name": "r²SCAN+rVV10, with Löwdin's projections of the states", "program": "our DFT code", "known_error": "In our tests on 61 crystals, our DFT code and VASP agreed within 0.05 eV on a centre and 1 point on a share nine times in ten, but another choice of orbitals often changes a share by 10 to 60% of itself, and typically moves a centre by 0.1 eV, or by 0.3 for an early metal's d and 0.7 for a metal's p."}, "notes": ["Our DFT code projects the states on free atoms' orbitals, made orthogonal by Löwdin's method, and our own script averages over energy, so counts and shares are approximate.", "A shell's centre is the mean energy of the middle 80% of its filled states, over all its element's atoms, and its marks are the means around their 10% and 90% points. Its count includes its share of the bonds, so a formally empty shell has one too.", "Energies are from the Fermi level, and states are counted down to −12 eV, or −17 for La 5d, Sn 5s, Sn 5p, Te 5s and Te 5p. A shell may have gaps between its marks, so its centre is a mean and needn't be a level. Weight in a distant band can pull a mark far out, and the centre too.", "Densities of states are of both spins, and are converged to about 5%, except beside narrow peaks and in dips. Those at the Fermi level are averaged over about 0.1 eV, so beside a steep edge they take in its tail.", "The rest of the states lies in shells that aren't named, such as most elements' outer s, or in no orbital, as between the atoms. Most metals' empty p shells aren't projected on, so their neighbours' counts and shares take in part of that weight.", "The d shell of La is wide enough to take in part of the neighbours' states, so its weight in the filled states and at the Fermi level can be too high.", "The f shell of La is empty in the free atom, so its count is mixed in from other states, and its weight in the filled states and at the Fermi level depends much on the projection.", "These states are calculated without spin–orbit coupling, which would split Sn 5p and Te 5p."], "caution": "The crystal's structure or ground state is in some doubt; see the notes after the results.", "values": {"filled_shells": {"La 5d": {"electrons_per_atom": 2.0, "centre_eV": -1.94, "lower_mark_eV": null, "upper_mark_eV": -0.4}, "La 4f": {"electrons_per_atom": 0.1, "centre_eV": -1.31, "lower_mark_eV": -4.1, "upper_mark_eV": -0.3}, "Sn 5s": {"electrons_per_atom": 1.4, "centre_eV": -6.38, "lower_mark_eV": -6.6, "upper_mark_eV": -5.7}, "Sn 5p": {"electrons_per_atom": 3.0, "centre_eV": -0.88, "lower_mark_eV": -1.7, "upper_mark_eV": -0.4}, "Te 5s": {"electrons_per_atom": 1.6, "centre_eV": -11.45, "lower_mark_eV": -11.6, "upper_mark_eV": -11.4}, "Te 5p": {"electrons_per_atom": 4.5, "centre_eV": -3.19, "lower_mark_eV": -3.8, "upper_mark_eV": -2.4}}, "states_at_the_fermi_level_per_eV_per_atom": 0.17, "mean_states_per_eV_per_atom_in_ranges_from_the_fermi_level": {"−1.5 to 0 eV": 0.98, "−0.3 to 0 eV": 0.34, "0 to 0.3 eV": 0.15, "0 to 1.5 eV": 0.46}, "shares_at_the_fermi_level_percent": {"La 5d": 45, "Sn 5p": 35, "La 4f": 10, "Te 5p": 8, "the rest": 2}, "states_at_the_fermi_level_per_eV_per_atom_of_its_element": {"La 5d": 0.15, "La 4f": 0.035, "Sn 5s": 0.0, "Sn 5p": 0.23, "Te 5s": 0.001, "Te 5p": 0.051}}, "structure": {"cell": {"a": 4.625, "c": 22.687}, "sites": [["La", "6c", 0, 0, 0.2538], ["Sn", "3a", 0, 0, 0], ["Te", "3b", 0, 0, 0.5]], "relaxed_in": "r²SCAN+rVV10", "starting_structure": "a calculated one from the Alexandria database"}, "ground_state": {"method": "r²SCAN+rVV10", "program": "our DFT code", "energy_above_hull_meV_per_atom": 21, "magnetic_order": "none"}, "notes_on_the_results": {"notes": ["Part of La 5d lies far down, among the s bands, which pull its lower mark down to −6.4 eV, so that isn't given as a value.", "Within 1.5 eV of the Fermi level the density of states, per eV and atom and averaged over about 0.1 eV, is highest (1.42) at −0.90 eV. It stays above half of that from −1.38 to −0.28 eV. Within 1.5 eV of the Fermi level it is lowest (0.14) at +0.10 eV.", "The remaining notes are on the crystal's structure and ground state.", "Another structure of this formula, one from Alexandria in space group C2/c, lies 9 meV per atom below the crystal."]}, "run_times": {"this_property": ["Our DFT code, r²SCAN+rVV10 single point with density of states (4 atoms, 9×9×9 k-mesh, 17×17×17 k-mesh for the density of states): 20 s on 16 vCPUs (AMD EPYC)."]}}